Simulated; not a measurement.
{"formula": "Ta2O5", "space_group": "C2/c", "property": "point defect", "of": {"defect": "Pd on Ta's site"}, "method": {"name": "HSE06 supercell at one k-point, with the atoms relaxed from where r²SCAN left them after a search in PBEsol, and corrected for its size", "program": "VASP 6.6.1, with our DFT code for the band gap and the permittivities, and pydefect 0.10.1 for the correction", "known_error": "Twelve levels of V to Ni in five semiconductors, none an oxide or halide, lay 0.2 eV too near the valence band on average and up to 0.75; those tests had no relaxation in the hybrid and no 4d or 5d guest. This method failed a later check on impurities of many sorts, though it would have passed without the cases in Ge. It missed 11 of 52 measured levels, and we allowed at most a fifth. With each missed one put at a band edge, it was off by 17% of the gap on average, and a guess of mid-gap by 24%. That leaves out 54 more, which it hadn't settled or hadn't been run for. Of the 33 in hosts other than Ge it missed 2, and was off by 9%, against that guess's 24%."}, "notes": ["Charges from +3 to −4 were calculated, in a supercell of 70 atoms whose images lie 9.7 Å apart. There, at one mean-value k-point, away from Γ, VASP relaxed 84 defect structures with PBEsol, and then, with r²SCAN, the best at each charge that the defect held. A relaxation stops, often at its first step in the second functional, once it is predicted to gain under 4 meV more in the first or 8 meV in the second, and that gain is counted. One that runs out of steps may have up to 50 meV left. The size correction (after Kumagai and Oba) uses a static permittivity of 20 to 47 by axis.", "The remaining notes are on the crystal's structure and ground state.", "In a wide-gap oxide of Ti, V, Nb, Ta, Mo or W, the gap in r²SCAN is typically 0 to 15% below the measured edge of absorption, by our tests."], "caution": "Some of these results are doubtful; see the notes after them.", "structure": {"cell": {"a": 12.82, "b": 4.867, "c": 5.534, "beta": 103.83}, "sites": [["Ta", "8f", 0.1403, 0.2463, 0.2653], ["O", "4e", 0, 0.1032, 0.25], ["O", "8f", 0.1103, 0.4452, 0.975], ["O", "8f", 0.2049, 0.0707, 0.6276]], "relaxed_in": "r²SCAN", "starting_structure": "a calculated one from the Open Quantum Materials Database"}, "values": {"stable_charges": null, "transition_levels": null}, "ground_state": {"method": "r²SCAN", "program": "our DFT code", "energy_above_hull_meV_per_atom": 0, "magnetic_order": "none"}, "notes_on_the_results": {"notes": ["VASP then relaxed the perfect cell and nine of the defect's structures in HSE06, on the same lattice. The perfect cell's atoms moved by up to 0.04 Å, which gained 0.08 eV, and the defect's structures were given the same moves beforehand. The valence-band top is the perfect cell's highest level, moved by r²SCAN's step from its k-point to the true top. The gap of 4.70 eV is HSE06's by our DFT code on r²SCAN's structure, plus the 0.01 eV by which relaxing widened it at the cell's k-point. These values leave out spin–orbit coupling, which narrows the ground state's gap by 0.04 eV.", "With r²SCAN, VASP also ran the states that are stable or nearly so in a larger supercell, of 168 atoms whose images lie 12.8 Å apart, but at a charge of +2, a carrier that was held in the first cell didn't stay localised there. So they all keep the first cell's energies, of which that state's is less sure than usual.", "Its levels in HSE06 aren't settled, since not every run finished soundly.", "Counting from the valence-band top, the study from r²SCAN's energies, in HSE06's gap of 4.69 eV on r²SCAN's structure, has (+3/+2) at 0.48 eV; (+2/+1) at 0.59 eV; (+1/0) at 0.91 eV; (0/−1) at 1.30 eV; (−1/−2) at 2.72 eV; (−2/−3) at 2.99 eV; (−3/−4) at 4.34 eV.", "These further numbers aren't settled. By HSE06's own states, at +3, +2, +1, 0, −1, −2, −3 and −4, (+3/+2) lies 0.55 eV above the valence-band top, (+2/+1) lies 0.59 eV above the valence-band top, (+1/0) lies 0.80 eV above the valence-band top, (0/−1) lies 1.26 eV above the valence-band top, (−1/−2) lies 2.19 eV below the conduction-band bottom, (−2/−3) lies 1.83 eV below the conduction-band bottom and (−3/−4) lies 0.35 eV below the conduction-band bottom.", "This defect has settled charges or levels only in r²SCAN, so no other functional confirms them.", "Across a series of dopants on Ta's site in this crystal, r²SCAN, HSE06 and DD-RSH-CAM mostly agree on the trend of the levels that all three give as values. Among 12 dopants, 37 pairs of those levels have the same charges and lie at least 5% of the gap apart in some functional, and all three put 31 of these pairs in the same order. That leaves out any level that one of them doesn't settle, on which they may agree less. On whether a dopant can turn positive, negative, both or neither anywhere in the gap, they agree for 11 of the 12 whose stable charges all three give."]}, "run_times": {"this_property": ["Our DFT code, r²SCAN single point (14 atoms, 60 k-points): 4 s on 4 vCPUs (AMD EPYC).", "Our DFT code, HSE06 single point with band energies (14 atoms, 36 k-points, bands at 7 k-points): 61 s on 16 vCPUs (AMD EPYC).", "Our DFT code, r²SCAN single point with band energies (14 atoms, 120 k-points, bands at 4 k-points): 8 s on 4 vCPUs (AMD EPYC).", "Our DFT code, r²SCAN DFPT Γ-point phonons, permittivity and Born charges with their ground state (14 atoms, 60 k-points, further k-points of its own for the field's response): 23 s on 16 vCPUs (AMD EPYC).", "pydefect, finite-size charge corrections, 104 runs: 1 to 5 s each on 4 vCPUs, summing to 4.2 min.", "Its runs, timed or not, include those on the perfect crystal, and the semilocal search for the defect's structures."]}}